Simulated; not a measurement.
{"formula": "VSe2", "space_group": "R-3m", "property": "plasma frequency and Fermi velocity", "method": {"name": "r²SCAN+rVV10", "program": "The DFT code and BoltzTraP2 26.3.1", "known_error": "In our tests on 28 metals, its plasma frequencies missed the measured ones by 13% in the median and were mostly too high, most of all in the magnets Fe and FeSn, at 1.7 and 2.6 times the measured."}, "notes": ["BoltzTraP2 interpolated the bands from 968 irreducible k-points. The sums over the Fermi surface are at 300 K, without spin–orbit coupling. The plasma frequency is Drude's, unscreened. All electrons are taken to have one mean free path λ, which isn't calculated. Correlations that make electrons heavier are left out.", "These are the figures of the magnetic order that is given, and can change much with that order.", "The remaining notes are on the crystal's structure and ground state.", "Without a U, r²SCAN+rVV10 can turn an insulating sulfide or selenide with moments into a metal, as r²SCAN did GaV₄S₈ in our tests, though most such metals had no gap in HSE06 either.", "r²SCAN+rVV10 can give a metal moments that are too large, or that the real one lacks, and can choose the wrong order."], "caution": "The crystal's structure or ground state is in some doubt; see the notes after the results.", "values": {"plasma_frequency_eV": 1.61, "rms_fermi_velocity_1e5_m_per_s": 2.19, "resistivity_times_mean_free_path_1e-16_ohm_m2": 65.2, "lowest_plasma_frequency_eV": 0.26, "highest_plasma_frequency_eV": 1.96, "resistivity_times_mean_free_path_along_best_axis_1e-16_ohm_m2": 44.5, "resistivity_times_mean_free_path_along_worst_axis_1e-16_ohm_m2": 900, "spin_polarisation_of_current_percent": -64}, "structure": {"cell": {"a": 3.397, "c": 18.897}, "sites": [["V", "3a", 0, 0, 0], ["Se", "6c", 0, 0, 0.252]], "relaxed_in": "r²SCAN+rVV10", "starting_structure": "a calculated one from the Alexandria database"}, "ground_state": {"method": "r²SCAN+rVV10", "program": "dft", "energy_above_hull_meV_per_atom": 17, "magnetic_order": "ferromagnetic", "kind_of_order_is_decided_in_this_method": false}, "notes_on_the_results": {"notes": ["The plasma frequency is 1.96 eV in the ab plane and 0.26 along c, with a root mean square of 1.61.", "The resistivity times λ is 44.5 × 10⁻¹⁶ Ω m² in the ab plane and 900 along c, with a harmonic mean of 65.2.", "The mean plasma frequency is 0.69 eV for the majority spin and 1.46 eV for the minority spin, which add in squares. In these sums the two spins have 0.40 and 0.04 states per eV and atom, with root-mean-square velocities of 0.98 and 6.69 × 10⁵ m/s. With one relaxation time, the current's spin polarisation is 64%, in favour of the minority spin.", "The remaining notes are on the crystal's structure and ground state.", "Another structure of this formula, one built by analogy with a form of TaSe₂, in space group R3m, lies 11 meV per atom below the crystal.", "Another structure of this formula, one from the Materials Project in space group P-3m1, lies 6 meV per atom below the crystal.", "The magnetic order is undecided, since the lowest states are too close to rank with confidence."]}, "run_times": {"this_property": ["r²SCAN+rVV10 single point with band energies, 5 runs (3 atoms, 4,800 k-points, spin-polarised): from 9 s (bands at 320 k-points) to 27 s (bands at 968 k-points) on 16 vCPUs, summing to 78 s.", "BoltzTraP2, band interpolation and Boltzmann transport, 3 runs (3 atoms, 6 bands): from 9 s (132 irreducible k-points) to 14 s (968 irreducible k-points) on 4 vCPUs (AMD EPYC), summing to 34 s.", "Together these used 23 vCPU-minutes."]}}